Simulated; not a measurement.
{"formula": "TiF3", "space_group": "R-3c", "property": "relaxed structure and ground state", "method": {"name": "LAK", "program": "VASP 6.6.1", "in_general": "The crystal is relaxed with density functional theory in VASP, a plane-wave PAW code, using LAK, a meta-GGA functional, with spin. DFT starts from a learned potential's guess (PET-MAD or PET-OMat) where that lies near the starting structure, and from the starting structure too where the guess goes far. A few collinear magnetic orders are tried wherever a moment survives, and the relaxation keeps the starting symmetry unless such an order lowers it. All this is at 0 K, for perfectly ordered crystals, without zero-point energy, spin–orbit coupling, a Hubbard U or long-range dispersion forces. VASP gives the energies, forces and stresses, and our own optimiser moves the atoms and the cell, with the stress corrected for the finite cutoff."}, "caution": "Some of these results are doubtful; see the notes after them.", "values": {"volume_Å3_per_atom": 13.69, "density_g_per_cm3": 3.18, "formation_energy_eV_per_atom": -3.779, "band_gap_eV": 0.48, "least_direct_gap_eV": 0.56, "magnetic_order": "ferromagnetic", "net_spin_moment_μB_per_formula_unit": 1.0, "largest_atomic_spin_moment_μB": 0.71}, "structure": {"cell": {"a": 5.242, "c": 13.809}, "sites": [["Ti", "6b", 0, 0, 0], ["F", "18e", 0.395, 0, 0.25]], "relaxed_in": "LAK", "starting_structure": "a measured one from the Crystallography Open Database", "before_relaxation": {"space_group": "R-3c", "cell": {"a": 5.434, "c": 13.642}, "sites": [["Ti", "6b", 0, 0, 0], ["F", "18e", 0.4397, 0, 0.25]]}}, "measured": ["Measured at an unlisted temperature: a = 5.434 Å and c = 13.642 Å (Hoppe and Becker, Zeitschrift für anorganische und allgemeine Chemie 568, 126, 1989; COD 1540115). The relaxed volume is 5.8% smaller. In the measured cell, the relaxed fractional coordinates put every atom within 0.25 Å of its measured place."], "notes_on_the_results": {"notes": ["Relaxed TiF₃: space group R-3c, 8 atoms in the primitive cell, 13.69 Å³ per atom, 3.18 g/cm³", "Neighbours: Ti has 6 F at 1.98 Å [TiF₆ octahedron]. F has 2 Ti at 1.98 Å (148° apart). The shortest Ti–Ti distance is 3.80 Å.", "DFT ends in this structure both from the starting structure and from a learned potential's guess.", "Formation energy: −3.779 eV per atom, from ω-Ti (space group P6/mmm, ferrimagnetic in LAK, unlike the real metal; LAK puts this form 16 meV per atom lower than hcp Ti) and F₂ molecules.", "Magnetism: undecided, since an order that lay near or below parallel spins in rougher runs has no final run on this structure. The results here are for the lowest that has one, which is ferromagnetic, with a net moment of 1.00 μB per formula unit (μ₀M = 0.213 T). The pairs that F bridges at over 140° are Ti–F–Ti at 3.80 Å (148°). The moments within atomic spheres, whose radii are about 0.4 of each atom's shortest bond and so grow with it, are Ti 0.71 μB.", "This is the lowest state found from 14 collinear starts. On one structure close to the final one, rougher runs with fewer k-points give the states these energies in meV per Ti, by the share of Ti–Ti pairs that are opposed: 2/3 at 3.81 Å and 2/3 at 5.51 Å, −63; 1/3 at 3.81 Å and 2/3 at 5.51 Å, −52; parallel, 0; 1/3 at 3.81 Å and 1/3 at 5.51 Å, +42; all at 3.81 Å and none at 5.51 Å, +259. With each relaxed and with the full k-points, the best other state lies 12.5 meV per Ti higher. The gap depends on that small lead: on the k-points of the final runs in LAK, the opposed order at +12.5 meV per Ti has a gap about 0.3 eV wider than this one's. The list leaves out further states, from +117 up. In the list, the states at 0 and +259 are metals.", "Parallel spins gain 144 meV per Ti by a distortion that changes the crystal's symmetry, to which an opposed order led.", "That distortion strains the crystal by up to 1.1% and shifts atoms by up to 0.05 Å, which is averaged out in the structure above. Before that averaging, Ti has 6 F (2 at 1.93, 2 at 1.99 and 2 at 2.02 Å).", "Another order, which lay 52 meV per Ti below parallel spins in the rougher runs, has no final run on this state's structure. So their lead may be smaller, and none is counted.", "Band gap (LAK): 0.48 eV, indirect, from a point near k = (0, 0.2, 1.4) to Γ. Both edges belong to the majority spin. The least direct gap within one spin is 0.56 eV, at the zone-boundary point k = (0, 0.5, 1). Here k is in the reciprocal axes of the conventional cell."], "on_the_method": {"caveats": ["Another order, which lay 52 meV per Ti below parallel spins in the rougher runs, has no final run on this state's structure. So their lead may be smaller, and none is counted."]}}, "run_times": {"this_calculation": ["VASP, LAK single point, 37 runs: from 42 s (8 atoms, 5×5×5 k-mesh, light settings) to 47 min (16 atoms, 64 k-points, spin-polarised, light settings) on 4 vCPUs, summing to 5.6 h.", "VASP, LAK single point, 11 runs (spin-polarised): from 3.6 min (8 atoms, 180 k-points) to 5.0 h (32 atoms, 100 k-points) on 16 vCPUs, summing to 8.5 h.", "The learned potential PET-OMat, finite-difference Hessian to precondition DFT's relaxation, 15 runs: from 8 s (8 atoms) to 16 s (32 atoms) on 4 vCPUs, summing to 2.7 min.", "VASP, LAK relaxation, 13 runs (spin-polarised): from 9.8 min (8 atoms, 6×6×6 k-mesh, 3 steps) to 3.8 h (16 atoms, 90 k-points, 13 steps) on 16 vCPUs, summing to 8.7 h.", "VASP, LAK relaxation (8 atoms, 4×4×4 k-mesh, spin-polarised, 2 steps): 6.2 min on 4 vCPUs (Intel Xeon).", "VASP, LAK relaxation, unfinished (32 atoms, 50 k-points, spin-polarised): 10 h on 32 vCPUs (AMD EPYC).", "VASP, LAK single point with band energies (8 atoms, 180 k-points, bands at 304 k-points, spin-polarised): 12 min on 16 vCPUs (AMD EPYC).", "Together these used 621 vCPU-hours."]}}